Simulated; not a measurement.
{"material": "P6₃/mmc Zr(0001) on P6/mmm YGa₂(10-11)", "family": "joints between two conductors", "design": {"substrate": "YGa2", "film": "Zr", "fit": 1}, "method": "One abrupt interface between two stoichiometric slabs in vacuum, at 0 K, with the film strained to the substrate. Each crystal was relaxed beforehand in r²SCAN+rVV10 in VASP. The learned potential PET-MAD ranked its faces and endings, and with D3 chose the arrangement, and but for a ferromagnet set the film's thinning and inner displacements and each slab's far face, which DFT holds as they are. r²SCAN+rVV10 in our DFT code (PAW, 480 eV, dipole correction) relaxed up to 6 Å on each side of the interface, and the same atoms of each slab alone, for up to three pairs of endings. The values are those of the pair with the highest work of separation less what its two cuts cost in the potential.", "check_against_measurements": {"summary": "The works were compared with published values for 30 pairs. The 6 pairs of solid elements, whose values rest on estimated surface energies, were 0.27 J/m² off (root mean square), but the 24 of a metal on a carbide, nitride or boride, mostly measured as liquid drops and then raised by 28% (the median by which the solid metals' calculated surface energies exceed their liquids' measured surface tensions), were 1.3 J/m² too high on average, and their differences hardly beat predicting none (1.15 against 1.26 J/m²). The work functions of 41 faces, nearly all of elements, were 0.31 eV off, and 0.11 eV too low on average. Works between other compounds, and the distance, are unchecked. About a fifth of the library was added after this comparison: most of its magnets, ordered alloys and semimetals, every crystal of over 24 atoms, and those with Pr, Nd or a noble gas.", "properties": {"work of separation": {"bar": "missed, with an error in a change of 1.18 J/m², against a bar of 0.45 and 1.44 for predicting no change", "least_change_taken_as_resolved": "1.45 J/m²"}, "contact potential": {"bar": "missed, with an error in a change of 0.41 eV, against a bar of 0.30 and 0.82 for predicting no change", "least_change_taken_as_resolved": "0.45 eV"}}}, "warnings": ["Nothing tests whether the two crystals would react, or whether this interface could be grown. Other faces, endings or oxygen contents can give very different values."], "substrate": {"formula": "YGa2", "space_group": "P6/mmm", "lattice_lengths_A": [4.164, 4.164, 4.111], "face": "(10-11)", "cells_in_the_ending": 1, "outer_planes_before_relaxing": "Ga, Y at 0.5 Å, Ga at 0.9 Å, Ga at 2.7 Å", "bare_work_function_eV": 4.15}, "film": {"formula": "Zr", "space_group": "P6_3/mmc", "lattice_lengths_A": [3.236, 3.236, 5.14], "face": "(0001)", "cells_in_the_ending": 1, "outer_planes_before_relaxing": "Zr, Zr at 2.6 Å", "bare_work_function_eV": 4.39}, "fit": "8 cells of Zr(0001) on 3 of YGa₂(10-11), with [5-1-40] along [1-10-1], in 68.3 Å² and 85 atoms; the film is strained by −2.5% and −3.5% in the plane and +2.1% along its normal", "values": {"work_of_separation_J_per_m2": 2.95, "shortest_distance_across_A": 2.8, "contact_potential_eV": 0.24}, "standard_errors": {}, "definitions": {"work_of_separation_J_per_m2": "The energy to part the interface into two relaxed slabs, with the film still strained.", "shortest_distance_across_A": "The shortest distance between an atom of the substrate and one of the film.", "contact_potential_eV": "The film's work function less the substrate's, on the bare faces that join."}, "search": ["the learned potential PET-MAD, with D3's dispersion, relaxed 32 placings, and has a work of separation of 3.06 J/m² for this one", "YGa₂ ends, before relaxing and in one cell of its face, in Ga, Y at 0.5 Å, Ga at 0.9 Å, Ga at 2.7 Å", "Zr ends, before relaxing and in one cell of its face, in Zr, Zr at 2.6 Å"], "other_endings": [], "bonding": "shortest distance across 2.80 Å (Zr–Ga, the film's atom first); contacts within 1.17 times their covalent radii and 0.7 Å of both atoms' shortest: Zr–Ga 20.5 per nm² at 2.80–3.32 Å, Zr–Y 10.2 per nm² at 3.27–3.45 Å", "structure": {"cell_A": [[6.246, 5.468, 0.0], [-6.246, 5.468, 0.0], [0.0, 0.0, 38.4]], "symbols": "Ga Y Ga Ga Y Ga Ga Y Ga Ga Y Ga Ga Y Ga Ga Y Ga Ga Y Ga Ga Y Ga Ga Y Ga Ga Y Ga Ga Y Ga Ga Y Ga Ga Y Ga Ga Y Ga Ga Y Ga Zr Zr Zr Zr Zr Zr Zr Zr Zr Zr Zr Zr Zr Zr Zr Zr Zr Zr Zr Zr Zr Zr Zr Zr Zr Zr Zr Zr Zr Zr Zr Zr Zr Zr Zr Zr Zr Zr Zr Zr", "substrate_atoms": 45, "positions_from_the_learned_potential_A": [[-0.01, 8.81, 7.09], [2.07, 6.79, 7.49], [-4.17, 4.48, 7.74], [-0.0, 6.06, 9.67], [-0.0, 9.28, 10.17], [2.08, 6.91, 10.6], [2.08, 8.52, 12.39], [0.0, 6.18, 12.84], [0.0, 9.31, 13.29], [-0.04, 10.88, 15.11], [2.09, 8.59, 15.65], [0.05, 6.39, 16.0], [0.15, 7.66, 18.25], [-1.95, 5.47, 18.1], [-4.16, 3.68, 18.69], [2.07, 3.34, 7.09], [-2.09, 6.79, 7.49], [4.15, 4.48, 7.74], [-4.17, 6.06, 9.67], [2.08, 3.81, 10.17], [-2.09, 6.91, 10.6], [-2.08, 8.52, 12.39], [-4.16, 6.18, 12.84], [2.08, 3.84, 13.29], [2.08, 5.41, 15.1], [-2.07, 8.58, 15.59], [-4.16, 6.28, 15.82], [2.09, 2.22, 17.73], [6.13, 5.48, 18.09], [-2.09, 8.64, 18.73], [-2.09, 3.34, 7.09], [-0.01, 1.32, 7.49], [-0.01, 4.48, 7.74], [4.16, 6.06, 9.67], [-2.08, 3.81, 10.17], [-0.0, 1.44, 10.6], [-0.0, 3.05, 12.39], [4.16, 6.18, 12.84], [-2.08, 3.84, 13.29], [-2.03, 5.41, 15.11], [-0.01, 3.11, 15.59], [4.12, 6.38, 16.0], [-2.22, 2.18, 18.23], [2.08, 5.25, 18.12], [0.01, 3.16, 18.72], [3.61, 4.49, 31.31], [5.19, 5.44, 28.84], [3.64, 4.51, 26.2], [5.2, 5.43, 23.64], [3.61, 4.58, 21.09], [-1.08, 1.76, 31.31], [0.5, 2.7, 28.84], [-1.05, 1.77, 26.2], [0.54, 2.69, 23.51], [-1.02, 1.71, 20.98], [0.49, 4.49, 31.31], [2.07, 5.44, 28.84], [0.51, 4.51, 26.2], [2.07, 5.48, 23.63], [0.53, 4.58, 21.08], [2.05, 7.23, 31.31], [-2.62, 2.7, 28.84], [2.08, 7.24, 26.2], [-2.62, 2.68, 23.54], [2.08, 7.21, 20.84], [-2.64, 4.49, 31.31], [-1.06, 5.44, 28.84], [-2.61, 4.51, 26.2], [-1.05, 5.43, 23.65], [-2.61, 4.5, 21.1], [-1.08, 7.23, 31.31], [0.5, 8.17, 28.84], [-1.05, 7.24, 26.2], [0.52, 8.16, 23.54], [-1.07, 7.17, 20.98], [0.49, 9.96, 31.31], [-4.18, 5.44, 28.84], [0.51, 9.98, 26.2], [-4.18, 5.49, 23.52], [0.51, 9.96, 21.08], [-4.2, 7.23, 31.31], [-2.62, 8.17, 28.84], [-4.17, 7.24, 26.2], [-2.64, 8.15, 23.51], [-4.17, 7.28, 20.59]], "relaxed_positions_A": [[-0.01, 8.81, 7.09], [2.07, 6.79, 7.49], [-4.17, 4.48, 7.74], [-0.0, 6.06, 9.67], [-0.0, 9.28, 10.17], [2.08, 6.91, 10.6], [2.08, 8.52, 12.39], [0.0, 6.18, 12.84], [0.0, 9.31, 13.29], [-0.05, 10.9, 15.11], [2.08, 8.58, 15.66], [0.05, 6.38, 15.99], [0.16, 7.68, 18.25], [-1.93, 5.48, 18.11], [-4.16, 3.69, 18.75], [2.07, 3.34, 7.09], [-2.09, 6.79, 7.49], [4.15, 4.48, 7.74], [-4.17, 6.06, 9.67], [2.08, 3.81, 10.17], [-2.09, 6.91, 10.6], [-2.08, 8.52, 12.39], [-4.16, 6.18, 12.84], [2.08, 3.84, 13.29], [2.08, 5.39, 15.13], [-2.08, 8.59, 15.58], [-4.16, 6.23, 15.89], [2.08, 2.26, 17.74], [6.1, 5.48, 18.11], [-2.09, 8.61, 18.78], [-2.09, 3.34, 7.09], [-0.01, 1.32, 7.49], [-0.01, 4.48, 7.74], [4.16, 6.06, 9.67], [-2.08, 3.81, 10.17], [-0.0, 1.44, 10.6], [0.0, 3.05, 12.39], [4.16, 6.18, 12.84], [-2.08, 3.84, 13.29], [-2.04, 5.43, 15.11], [0.0, 3.12, 15.58], [4.12, 6.38, 15.99], [-2.25, 2.21, 18.25], [2.08, 5.26, 18.14], [0.01, 3.14, 18.78], [3.61, 4.46, 31.4], [5.19, 5.4, 28.94], [3.64, 4.48, 26.29], [5.2, 5.42, 23.71], [3.59, 4.53, 21.15], [-1.07, 1.73, 31.4], [0.51, 2.67, 28.94], [-1.04, 1.74, 26.29], [0.55, 2.68, 23.52], [-1.03, 1.62, 21.0], [0.49, 4.46, 31.4], [2.07, 5.4, 28.94], [0.52, 4.48, 26.29], [2.08, 5.5, 23.7], [0.57, 4.53, 21.15], [2.05, 7.19, 31.4], [-2.61, 2.67, 28.94], [2.08, 7.21, 26.29], [-2.62, 2.69, 23.56], [2.08, 7.17, 20.91], [-2.63, 4.46, 31.4], [-1.05, 5.4, 28.94], [-2.61, 4.48, 26.29], [-1.05, 5.42, 23.71], [-2.56, 4.42, 21.15], [-1.07, 7.19, 31.4], [0.51, 8.14, 28.94], [-1.04, 7.21, 26.29], [0.53, 8.16, 23.56], [-1.06, 7.08, 21.01], [0.49, 9.93, 31.4], [-4.18, 5.4, 28.94], [0.52, 9.94, 26.29], [-4.17, 5.51, 23.51], [0.47, 9.89, 21.14], [-4.2, 7.19, 31.4], [-2.61, 8.14, 28.94], [-4.17, 7.21, 26.29], [-2.64, 8.14, 23.52], [-4.17, 7.24, 20.61]], "largest_force_eV_per_A": 0.076}, "run_times": ["structure search with the learned potential PET-MAD and D3 (85 atoms): 101 s on 16 vCPUs (AMD EPYC).", "r²SCAN+rVV10 relaxation of a slab in our DFT code, 3 runs (40 to 85 atoms): 35 to 123 s each on 16 vCPUs (AMD EPYC).", "r²SCAN+rVV10 single point of a slab in our DFT code, 3 runs (40 to 85 atoms): 27 to 119 s each on 16 vCPUs (AMD EPYC)."]}